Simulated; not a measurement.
{"formula": "Hf2Cu2Ga3", "space_group": "C2/m", "property": "electric field gradients and quadrupole couplings", "method": {"name": "r²SCAN", "program": "dft", "known_error": "In our tests on 74 crystals, 83 quadrupole couplings of various elements lay typically 10% from the measured ones, and within 25% four times in five, though small ones can be far off."}, "notes": ["The gradients are for atoms at rest. Vzz is the tensor's principal value of largest size. A coupling is the size of eQVzz/h, for the isotope's tabulated quadrupole moment Q (Stone, IAEA, INDC(NDS)-0833, 2021). A site's number counts its element's sites in the structure's order.", "Spin–orbit coupling is left out, which can move the gradients at and beside Hf. In our tests it moved some heavy elements' by next to nothing, and Bi's in Bi₂Se₃ by over half."], "caution": "Some of these results are doubtful; see the notes after them.", "structure": {"cell": {"a": 9.736, "b": 4.007, "c": 6.156, "beta": 113.23}, "sites": [["Hf", "4i", 0.3503, 0, 0.2302], ["Cu", "4i", 0.093, 0, 0.4237], ["Ga", "2a", 0, 0, 0], ["Ga", "4i", 0.3443, 0, 0.7395]], "relaxed_in": "r²SCAN", "starting_structure": "a calculated one from the Alexandria database"}, "values": {"sites": {"Hf": {"Vzz_1e21_V_per_m2": -8.99, "asymmetry": 0.91, "isotope": "177Hf", "quadrupole_coupling_size_MHz": 732, "highest_NQR_line_MHz": 143}, "Cu": {"Vzz_1e21_V_per_m2": 2.12, "asymmetry": 0.14, "Vzz_axis": "at 88° to its shortest bond (to Cu)", "isotope": "63Cu", "quadrupole_coupling_size_MHz": 11.3, "highest_NQR_line_MHz": 5.65}, "Ga1": {"Vzz_1e21_V_per_m2": -5.41, "asymmetry": 0.64, "isotope": "69Ga", "quadrupole_coupling_size_MHz": 22.4, "highest_NQR_line_MHz": 11.9}, "Ga2": {"Vzz_1e21_V_per_m2": -6.55, "asymmetry": 0.74, "isotope": "69Ga", "quadrupole_coupling_size_MHz": 27.1, "highest_NQR_line_MHz": 14.7}}}, "ground_state": {"method": "r²SCAN", "program": "dft", "energy_above_hull_meV_per_atom": 67, "magnetic_order": "none"}, "notes_on_the_results": {"notes": ["By Löwdin's projections, Cu's d orbitals hold 9.66 electrons, and dxy + dx²−y² − (dxz + dyz)/2 − dz² is +0.02, with z along the axis of Vzz. These counts move charge from anions to cations, so they compare only between sites with like neighbours, and to about 0.03 electron. A positive imbalance makes Vzz more positive, but uneven p orbitals, which aren't counted, often outweigh it.", "At Hf, Ga1 and Ga2, a coarser mesh of k-points may change the gradient by up to a quarter, or by 0.04 × 10²¹ V/m² where it is small.", "Where the asymmetry is near 1, Vzz's sign and axis say little.", "The remaining notes are on the crystal's structure and ground state.", "Another structure of this formula, one from Alexandria in space group Cmcm, lies 46 meV per atom below the crystal."]}, "run_times": {"this_property": ["r²SCAN single point with electric field gradients, 2 runs (7 atoms): 36 s (1,760 k-points) and 91 s (3,900 k-points) on 16 vCPUs (Intel Xeon).", "r²SCAN single point (7 atoms, 800 k-points): 1.7 min on 4 vCPUs (Intel Xeon).", "Together these used 41 vCPU-minutes."]}}